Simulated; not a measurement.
{"formula": "KPrSiSe4", "space_group": "P2_1", "property": "band gap under pressure", "method": {"name": "r²SCAN+rVV10, from cells of slightly less and more volume with the shape and atoms relaxed, at 0 K", "program": "our DFT code", "known_error": "In our tests of r²SCAN on nine mostly stiff crystals without moments, the gap's dE/d ln V was on average 1.0 eV from the measured one and its dE/dP 7 meV per GPa, though a soft crystal's error per GPa can be many times that; none of those tests used our PAW files with 4f in the core."}, "notes": ["With 4f held in the core, the band edges are those of the other electrons, and the real crystal may have a 4f level between them.", "The remaining notes are on the crystal's structure and ground state.", "Pr is calculated as trivalent, with its 4f electrons held in the core, so their moment and levels are left out. Its PAW file is pslibrary's, regenerated with an added f projector that was set by agreement with VASP.", "The gap in r²SCAN+rVV10 is usually too narrow, but the 4f levels that are left out, above all Pr's and Tb's, can really lie inside a wide gap, and make the real one narrower still."], "values": {"gap_slope_with_pressure_meV_per_GPa": -103, "gap_slope_with_log_volume_eV": 2.47, "least_direct_gap_slope_with_log_volume_eV": 1.38, "hydrostatic_bulk_modulus_GPa": 24.0}, "structure": {"cell": {"a": 6.778, "b": 6.969, "c": 8.874, "beta": 107.9}, "sites": [["K", "2a", 0.2337, 0, 0.4348], ["Pr", "2a", 0.2706, 0.009, 0.9478], ["Si", "2a", 0.2851, 0.4796, 0.1865], ["Se", "2a", 0.0895, 0.478, 0.3492], ["Se", "2a", 0.093, 0.4382, 0.9287], ["Se", "2a", 0.4751, 0.7402, 0.7631], ["Se", "2a", 0.4856, 0.7476, 0.2229]], "relaxed_in": "r²SCAN+rVV10", "starting_structure": "a calculated one from the Materials Project"}, "ground_state": {"method": "r²SCAN+rVV10", "program": "our DFT code", "energy_above_hull_meV_per_atom": 0, "band_gap_eV": 2.44, "magnetic_order_without_4f_moments": "none"}, "notes_on_the_results": {"notes": ["With 2% less and more volume (steps of 0.02 in ln V), and the shape and atoms relaxed, the pressure changes by +0.51 and −0.45 GPa, which is a bulk modulus of 24.0 GPa. Each 1% of volume changes a by 0.24%, b by 0.29% and c by 0.42%, and the angles too.", "The r²SCAN+rVV10 gap changes by −50 meV when squeezed and by +48 meV when stretched, so dE/d ln V is 2.47 eV and dE/dP is −102.7 meV per GPa.", "The least direct gap changes by −29 meV when squeezed and by +26 meV when stretched, so its dE/d ln V is 1.38 eV and its dE/dP is −57.5 meV per GPa."]}, "run_times": {"this_property": ["Our DFT code, r²SCAN+rVV10 relaxation in a fixed cell, 7 runs (14 atoms, 96 k-points): from 14 s (1 step) to 40 s (6 steps) on 16 vCPUs (AMD EPYC), summing to 3.7 min.", "Our DFT code, r²SCAN+rVV10 single point with band energies, 3 runs (14 atoms, 24 k-points): from 12 s (bands at 40 k-points) to 17 s (bands at 51 k-points) on 16 vCPUs (AMD EPYC), summing to 45 s.", "Together these used 71 vCPU-minutes."]}}